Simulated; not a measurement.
{"formula": "Zr4FeRh", "space_group": "P4/mcc", "property": "altermagnetism and spin splitting", "method": {"name": "r²SCAN", "program": "dft", "known_error": "Its classing of a given order agreed with a second analysis for all 137 antiferromagnets in our tests, so it is as sure as the calculated order and structure."}, "notes": ["The remaining notes are on the crystal's structure and ground state.", "r²SCAN puts the magnetic metals Cr, Fe and Co too low in energy beside many of their compounds, so one that has been made can seem unstable, most of all where that element is among its competing phases.", "r²SCAN can give a metal moments that are too large, or that the real one lacks, and can choose the wrong order."], "structure": {"cell": {"a": 6.388, "c": 5.731}, "sites": [["Zr", "8m", 0.1687, 0.3189, 0], ["Fe", "2a", 0, 0, 0.25], ["Rh", "2c", 0.5, 0.5, 0.25]], "relaxed_in": "r²SCAN", "starting_structure": "a calculated one from the Alexandria database"}, "values": {"is_altermagnet": false, "largest_spin_moment_within_a_sphere_μB": 1.55}, "ground_state": {"method": "r²SCAN", "program": "dft", "energy_above_hull_meV_per_atom": 53, "magnetic_order": "antiferromagnetic"}, "notes_on_the_results": {"notes": ["In the calculated order, spins are opposed in all of the Fe–Fe pairs at 2.87 Å. The real crystal's pattern can be another.", "It isn't an altermagnet, since a translation takes one spin's atoms to the other's, which makes the two spins' bands the same at every k-point. None of the orders that were searched is one."]}}